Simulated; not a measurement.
{"formula": "YMg8Zn4", "space_group": "I4/mmm", "property": "optical response and colour of a metal", "method": {"name": "r²SCAN", "program": "dft", "known_error": "In our tests on 21 metals, its reflectance near 633 nm missed the measured one by 4 percentage points in the median, but by 19 to 28 in copper, TiN and AuAl₂, and in an earlier test by 38 in VN."}, "notes": ["The spectrum is that of independent particles, without local fields or spin–orbit coupling. The free electrons' damping isn't calculated, but taken as 0.1 eV. The transitions between bands are smeared by 0.1 eV, and their lifetimes, which would smooth peaks and dips, are left out.", "A reflectance is a flat surface's at normal incidence, and the colour is that of its mirror reflection in daylight. They and ε are means over polarisations. The film is free-standing and has that mean ε, and the sunlight is AM1.5G. The sphere is far smaller than the wavelength, and a value for a range is a mean over photon energy.", "The lowest plasmon is taken as the first energy at which ε₁ rises through zero with an ε₂ under 2, or under 5 if that zero is sharp. The strongest peak of energy loss can lie far higher. Over 8 eV ε₁ often grazes zero, so the plasmon can be many eV wide, and another zero could have counted. Its energy hasn't been tested against measurement."], "values": {"unscreened_plasma_energy_of_free_electrons_eV": 4.79, "least_unscreened_plasma_energy_over_polarisations_eV": 4.14, "polarisation_of_plasmon_and_onset": "along c", "lowest_plasmon_eV": 11.82, "interband_onset_eV": null, "reflectance_percent": {"450 nm": 77, "550 nm": 77, "633 nm": 77, "650 nm": 76}, "permittivity_at_633_nm": {"ε1": -24, "ε2": 30}, "interband_ε2": {"0.5 eV": 107, "0.75 eV": 66, "1 eV": 51, "1.25 eV": 55, "1.5 eV": 43, "2 eV": 27, "3 eV": 8.5, "5 eV": 2.3}, "plasmonic_quality_−ε1/ε2_at_633_nm": 0.8, "colour_CIELAB": {"L*": 90, "a*": 0, "b*": 0, "C*": 0}, "sunlight_absorbed_by_an_opaque_piece_percent": 25, "daylight_through_a_10_nm_film_percent": 15, "width_of_hyperbolic_range_eV": 0.0, "absorption_of_a_small_sphere_in_water_um2_per_um3": {"400 to 700 nm": 9.2, "700 to 1350 nm": 2.8}, "mean_interband_ε2_from_800_to_2500_nm": 61}, "structure": {"cell": {"a": 9.681, "c": 5.472}, "sites": [["Y", "2a", 0, 0, 0], ["Mg", "8i", 0.3463, 0, 0], ["Mg", "8j", 0.2863, 0.5, 0], ["Zn", "8f", 0.25, 0.25, 0.25]], "relaxed_in": "r²SCAN", "starting_structure": "a calculated one from the Alexandria database"}, "ground_state": {"method": "r²SCAN", "program": "dft", "energy_above_hull_meV_per_atom": 7, "magnetic_order": "none"}, "notes_on_the_results": {"notes": ["The free electrons' plasma energy is 4.79 eV (4.1 across c and 5.9 along c). The plasmon is given for light polarised along c, where the crystal conducts best. With the transitions between bands, the lowest plasmon lies at 11.82 eV, where that polarisation's ε₁ rises through zero and ε₂, with the free electrons' part, is 0.26.", "For light polarised along c, the ε₂ of the transitions between bands is already over 1 at 0.3 eV, the lowest energy that is looked at, so no onset is given. A clear window, in which it stays under 1 just above the plasmon, is looked for only where the plasmon lies under 5 eV.", "At 633 nm, depending on the polarisation, it reflects 74% across c and 82% along c, a contrast of 8 points.", "The absorption of a small sphere of it in water has no strong, clear peak between 0.5 and 5 eV, but rises to 155 μm² per μm³ by 5 eV. The sphere's plasmon needs ε₁ near −3.5 and a small ε₂."]}, "run_times": {"this_property": ["r²SCAN single point with independent-particle optics (13 atoms, 256 k-points, 79 empty bands, k·p interpolation between the k-points): 17 min on 4 vCPUs (AMD EPYC)."]}}